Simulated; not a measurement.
{"formula": "Ba3MgRu2O9", "space_group": "P-3m1", "property": "band gap", "method": {"name": "HSE06, without phonons or spin–orbit coupling", "program": "dft", "known_error": "In our one test on a magnet of a 4d or 5d metal HSE06's gap was about 2 eV wider than the measured one, and in 44 magnetic insulators of 3d metals it missed by 0.7 eV on average."}, "notes": ["Excitations within a partly filled d shell can absorb light far below this gap.", "The remaining notes are on the crystal's structure and ground state.", "r²SCAN can choose the wrong magnetic order, or give one to a crystal that really has none."], "caution": "The crystal's structure or ground state is in some doubt; see the notes after the results.", "structure": {"cell": {"a": 5.695, "c": 6.976}, "sites": [["Ba", "1a", 0, 0, 0], ["Ba", "2d", "1/3", "2/3", 0.334], ["Mg", "1b", 0, 0, 0.5], ["Ru", "2d", "1/3", "2/3", 0.8295], ["O", "3e", 0.5, 0, 0], ["O", "6i", 0.1735, 0.8265, 0.6754]], "relaxed_in": "r²SCAN", "starting_structure": "a calculated one from the Alexandria database"}, "values": {"band_gap_eV": 2.51, "gap_type": "indirect", "valence_top_at": "L", "conduction_bottom_at": "M", "least_direct_gap_eV": 2.57, "least_direct_gap_at": "L"}, "ground_state": {"method": "r²SCAN", "program": "dft", "energy_above_hull_meV_per_atom": 12, "band_gap_eV": 1.2, "magnetic_order": "antiferromagnetic"}, "notes_on_the_results": {"notes": ["The remaining notes are on the crystal's structure and ground state.", "The crystal lies 12 meV per atom above another structure of this formula, one from the Materials Project in space group P6_3/mmc.", "The ground state leaves out spin–orbit coupling, which is strong on Ru, and can change or remove the moments, and with them the order and any gap."]}, "run_times": {"this_property": ["HSE06 single point with band energies (15 atoms, 36 k-points, bands at 3 k-points, spin-polarised): 58 s on 16 vCPUs (AMD EPYC)."]}}